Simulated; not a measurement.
{"formula": "Sr2YCu2CrO8", "space_group": "P4/mmm", "property": "band gap", "method": {"name": "HSE06, without phonons or spin–orbit coupling", "program": "dft", "known_error": "In our tests on 44 magnetic insulators of 3d metals, HSE06 missed the measured gap, mostly an edge of absorption, by 0.7 eV on average, and was usually too wide."}, "notes": ["Whether the gap is direct is judged in the zone of the magnetic cell, which is twice as large as the crystal's primitive cell and folds its bands.", "HSE06 can hold up moments and open a false gap in a compound that is really a metal, as many with one d electron or a mixed valence are.", "The remaining notes are on the crystal's structure and ground state.", "r²SCAN binds monovalent Cu in oxides too weakly against divalent Cu and the metal, by about 0.1 eV for each Cu atom in our test against measurement. So it makes Cu₂O unstable against CuO and Cu, though the real one is stable.", "r²SCAN+U can choose the wrong magnetic order, or give one to a crystal that really has none."], "caution": "Some of these results are doubtful; see the notes after them.", "structure": {"cell": {"a": 3.826, "c": 11.116}, "sites": [["Sr", "2g", 0, 0, 0.3263], ["Y", "1a", 0, 0, 0], ["Cu", "2h", 0.5, 0.5, 0.1463], ["Cr", "1d", 0.5, 0.5, 0.5], ["O", "2e", 0, 0.5, 0.5], ["O", "2h", 0.5, 0.5, 0.3391], ["O", "4i", 0, 0.5, 0.1289]], "relaxed_in": "r²SCAN+U (U = 1 eV on Cr)", "starting_structure": "a calculated one from the Alexandria database"}, "values": {"band_gap_eV": 0.42, "gap_type": "indirect, but nearly direct", "least_direct_gap_eV": 0.43, "sizes_of_the_largest_moments_within_atomic_spheres_μB": {"Cr": 0.96, "Cu": 0.68, "O": 0.11}}, "ground_state": {"method": "r²SCAN+U", "program": "dft", "energy_above_hull_meV_per_atom": 64, "band_gap_eV": 0.0, "magnetic_order": "antiferromagnetic"}, "notes_on_the_results": {"notes": ["Those differ slightly, which adds to the error of any difference between the runs, and can by itself fail a check.", "The remaining notes are on the crystal's structure and ground state.", "The crystal comes out as a metal with its U, which suits insulators: a U favours moments, and an order of charges or orbitals that would open a gap can be missed."]}, "run_times": {"this_property": ["HSE06 single point with band energies, 3 runs (28 atoms, 64 k-points, spin-polarised): from 2.7 min (bands at 9 k-points) to 2.9 min (bands at 6 k-points) on 32 vCPUs (Intel Xeon), summing to 8.4 min.", "PBEsol+U single point (28 atoms, 9 k-points, spin-polarised): 17 s on 4 vCPUs (Intel Xeon).", "PBEsol+U search for the lowest filling of the orbitals (28 atoms, 9 k-points, spin-polarised, light settings): 7.7 min on 4 vCPUs (Intel Xeon).", "PBEsol+U single point, 3 runs (28 atoms, 9 k-points, spin-polarised): 33 to 61 s each on 4 vCPUs (Intel Xeon), summing to 2.2 min.", "Together these used 5.2 vCPU-hours."]}}